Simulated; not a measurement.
{"material": "amorphous SiO₂/largely crystalline HfO₂ with an oxide layer of 75% Nb and 25% Ge", "family": "dipole layers between amorphous silica and largely crystalline hafnia", "design": {"dopant": "Ge", "codopant": "Nb", "share": 75}, "added_cations_1e14_per_cm2": {"Ge": 1.81, "Nb": 5.44}, "method": "Learned potentials made this structure. NEP89 quenched the two films, and PET-MAD relaxed them, and then, with every mass set to 25 u, melted the middle of the stack at 5000 K, held it at 3200 K for 4.5 ps, cooled it to 1400 K in 9 ps and then to 100 K, and relaxed it. r²SCAN at 500 eV (PAW, Γ point, dipole correction) then relaxed it for up to 12 steps, towards 0.12 eV/Å. Atoms tagged 0 stayed where the potentials put them, and those tagged 2 moved as one body. The undoped stacks' and crystalline oxides' values were calculated beforehand in the DFT code, with the same PAW files. A threshold shift is the vacuum step of a blank, which is the same stack with a layer of HfO₂, less this stack's.", "check_against_measurements": "This method missed its check: for six elements, differences between mean shifts were 0.32 V off, where 0.25 was allowed and predicting no change gives 0.44. That supports a large change's direction, and not its size. The other quantities are unchecked. No measured shift was compared for Ge. No measured shift was compared for Nb.", "limits": "There is no silicon channel, gate metal or fixed charge, and the layer was put at the interface by hand. The potentials have no explicit long-range electrostatics. PET-MAD's energies favour large dipoles more than r²SCAN's do, so it probably exaggerates differences between layers. The slab's free faces can set its gap. The melt's height is fixed by an assumed volume for each oxide, which the added thickness mostly repeats.", "note": "This is one small glass. Its step scatters from glass to glass by 0.6 to 1.2 V, depending on the layer, so only the mean of many is a prediction. A state's shares are as the DFT code divides it among the atoms, and another division would give other shares.", "zero_of_the_shifts": "The blank only adds HfO₂ to HfO₂, which should shift nothing, yet its vacuum step lies 0.26 ± 0.05 V from that of the stack with no layer, for an unknown cause. So the zero of these shifts is unsure by about that much, and those from the blank were mostly more negative than the measured ones. This layer's mean shift is negative from the blank and positive from the stack with no layer, so the calculation doesn't show which way it moves a threshold.", "threshold_shift_of_all_cells_V": {"mean": -0.16, "standard_error": 0.061, "cells": 126, "mean_from_the_stack_with_no_layer": 0.1}, "r2SCAN": {"vacuum_step_hafnia_less_silica_eV": -1.728, "slab_gap_eV": 3.822, "highest_filled_state_shares": {"O": 0.95, "Si": 0.0, "Hf": 0.01, "Nb": 0.03, "Ge": 0.0}, "lowest_empty_state_shares": {"O": 0.32, "Si": 0.0, "Hf": 0.04, "Nb": 0.64, "Ge": 0.0}, "threshold_shift_V": 0.626, "largest_force_left_eV_per_angstrom": 0.05, "dopants": {"Ge": {"effective_coordination_number": 4.07, "oxygen_bond_angstrom": 1.788, "share_of_its_oxygens_on_Si": 0.0, "share_of_its_oxygens_on_Hf": 0.78}, "Nb": {"effective_coordination_number": 4.55, "oxygen_bond_angstrom": 1.913, "share_of_its_oxygens_on_Si": 0.28, "share_of_its_oxygens_on_Hf": 0.48}}, "Si_O_Si_bridges": 42, "oxygens_on_one_Si": 12, "O_O_bonds": 0}, "structure_from_the_learned_potentials": {"cell_angstrom": [10.5, 10.5, 29.0], "elements": "O Si O Si O O Si Si O Si O Si O O O O Si O O O O Si Si O O O Si O O O O O Si O O O O Si O O O O Si O O Si Si Si O O O Si O O Si O O O O O O Si Si O O O O O Si Si Si Si O O O O O Hf O Hf O Hf O O O O Hf O O O Hf O O O Hf Hf O O O O O Hf O O O Hf O O O O O Hf Hf Hf Hf Hf Hf O O Hf O O O O Hf Hf O Hf O O Hf O Hf O O O O Hf Hf Hf O O O O Nb O Nb Nb O O Ge O O O O O O O Nb Ge O O O Nb O Nb O O O O O", "tags": "110001111000001110101000011001101010100010010100000011001001111111111100121211121111221212211211111221221222122112122122212212122222111122121211111111111111111111111111111", "positions_angstrom": [[1.245, 7.239, 11.806], [4.419, 1.704, 12.343], [5.775, 4.204, 5.264], [0.482, 7.724, 5.907], [7.397, 4.171, 7.273], [2.906, 3.759, 9.678], [5.827, 0.915, 9.728], [5.503, 9.584, 19.297], [5.465, 4.877, 13.383], [7.151, 4.893, 5.827], [1.87, 5.605, 8.142], [2.647, 4.184, 8.153], [4.549, 8.046, 6.165], [10.038, 4.964, 7.138], [6.597, 2.294, 9.256], [4.205, 9.867, 15.02], [5.855, 7.103, 9.617], [0.224, 9.252, 5.362], [7.368, 7.755, 9.546], [6.677, 8.81, 7.278], [5.56, 1.282, 11.278], [1.114, 0.074, 5.815], [10.056, 5.0, 5.507], [2.691, 8.866, 8.068], [0.391, 0.531, 7.183], [1.33, 4.451, 11.635], [2.864, 4.241, 11.228], [0.072, 7.45, 7.482], [1.223, 1.496, 5.034], [10.262, 5.651, 9.694], [0.852, 1.078, 11.561], [8.544, 4.627, 5.003], [3.556, 9.366, 9.394], [0.797, 4.043, 5.027], [3.331, 0.545, 12.502], [3.434, 2.932, 5.318], [6.924, 10.265, 9.532], [5.918, 7.465, 6.796], [4.088, 4.281, 7.417], [10.306, 6.548, 5.025], [5.307, 1.816, 13.678], [8.363, 1.619, 7.368], [0.286, 5.98, 8.163], [9.807, 3.23, 10.728], [2.669, 10.062, 5.868], [9.573, 5.38, 13.955], [9.507, 0.617, 7.991], [7.537, 9.067, 8.623], [5.611, 6.534, 8.088], [2.092, 7.518, 5.855], [8.942, 9.605, 8.095], [4.738, 3.371, 6.221], [8.773, 1.222, 12.098], [9.765, 1.014, 9.529], [7.131, 2.637, 7.758], [1.788, 3.089, 7.28], [9.439, 5.235, 12.33], [5.706, 2.26, 6.991], [6.842, 6.506, 5.859], [0.15, 4.224, 14.519], [4.411, 0.277, 9.153], [9.924, 1.644, 10.993], [5.071, 5.993, 12.247], [5.94, 6.056, 10.838], [5.206, 7.459, 12.917], [4.663, 8.232, 9.827], [6.111, 2.211, 16.253], [2.427, 9.644, 10.54], [1.965, 10.447, 11.875], [10.333, 4.731, 11.066], [1.808, 2.898, 5.643], [3.081, 8.616, 6.503], [2.173, 5.446, 20.311], [2.001, 9.098, 23.993], [0.412, 5.432, 18.555], [5.502, 9.096, 23.989], [0.107, 8.499, 18.334], [0.096, 6.981, 19.846], [8.846, 5.627, 20.184], [3.752, 2.698, 23.555], [1.849, 8.502, 15.536], [3.136, 6.887, 16.24], [7.354, 3.672, 18.81], [3.03, 7.99, 17.995], [3.754, 4.168, 22.165], [7.254, 4.166, 22.174], [5.687, 8.595, 14.432], [2.01, 6.655, 23.938], [3.839, 3.075, 18.305], [0.251, 4.171, 22.177], [7.251, 2.694, 23.56], [3.627, 3.463, 15.052], [5.198, 8.187, 20.099], [9.001, 6.654, 23.945], [3.529, 6.932, 19.834], [9.199, 4.355, 18.329], [5.838, 0.305, 20.334], [8.956, 3.152, 16.763], [7.344, 8.035, 15.508], [2.005, 3.846, 23.985], [7.256, 1.441, 21.974], [3.809, 1.658, 19.79], [3.76, 6.696, 21.979], [0.244, 1.445, 21.979], [8.748, 0.277, 20.413], [5.504, 5.285, 22.462], [0.249, 9.416, 22.18], [7.255, 6.694, 21.983], [1.856, 8.066, 20.208], [3.75, 9.416, 22.173], [9.0, 3.845, 23.993], [8.959, 9.727, 18.766], [1.862, 9.553, 18.664], [3.753, 7.947, 23.566], [2.166, 4.337, 18.428], [0.251, 7.949, 23.573], [9.002, 5.286, 22.469], [3.791, 5.644, 18.25], [5.503, 1.402, 23.925], [7.252, 7.946, 23.569], [3.751, 1.441, 21.974], [8.717, 6.008, 17.225], [7.254, 9.413, 22.175], [5.503, 6.652, 23.939], [7.436, 1.932, 19.929], [0.25, 2.698, 23.563], [9.51, 2.754, 19.818], [5.503, 0.03, 22.456], [0.254, 6.697, 21.988], [9.0, 9.097, 23.997], [2.0, 0.033, 22.462], [5.499, 3.844, 23.986], [7.097, 7.047, 19.878], [2.06, 0.323, 20.34], [1.865, 2.729, 19.84], [5.042, 7.144, 15.822], [2.0, 1.406, 23.93], [9.0, 0.034, 22.463], [5.472, 4.384, 18.596], [2.005, 5.287, 22.463], [8.348, 0.847, 15.212], [8.998, 1.403, 23.936], [2.756, 6.543, 14.213], [5.476, 5.558, 20.332], [7.199, 6.309, 16.194], [4.14, 10.319, 18.735], [5.49, 3.557, 14.818], [1.634, 3.404, 15.421], [1.514, 9.593, 13.219], [5.929, 4.702, 16.345], [7.794, 1.899, 16.548], [2.219, 0.169, 16.977], [3.601, 3.042, 12.021], [10.278, 6.816, 14.253], [8.857, 8.123, 20.036], [6.481, 6.273, 18.174], [7.324, 3.027, 14.021], [2.167, 5.119, 16.432], [2.426, 10.298, 15.214], [0.446, 1.68, 20.053], [8.126, 5.482, 14.694], [6.902, 9.041, 18.622], [6.671, 10.059, 13.478], [1.363, 7.55, 13.501], [1.165, 2.991, 17.142], [7.514, 1.237, 13.537], [7.812, 0.957, 18.095], [3.63, 5.595, 11.612], [5.508, 2.75, 20.07], [0.165, 0.484, 18.757], [1.703, 1.602, 14.752]]}, "structure_after_r2SCAN": {"cell_angstrom": [10.5, 10.5, 29.0], "elements": "O Si O Si O O Si Si O Si O Si O O O O Si O O O O Si Si O O O Si O O O O O Si O O O O Si O O O O Si O O Si Si Si O O O Si O O Si O O O O O O Si Si O O O O O Si Si Si Si O O O O O Hf O Hf O Hf O O O O Hf O O O Hf O O O Hf Hf O O O O O Hf O O O Hf O O O O O Hf Hf Hf Hf Hf Hf O O Hf O O O O Hf Hf O Hf O O Hf O Hf O O O O Hf Hf Hf O O O O Nb O Nb Nb O O Ge O O O O O O O Nb Ge O O O Nb O Nb O O O O O", "tags": "110001111000001110101000011001101010100010010100000011001001111111111100121211121111221212211211111221221222122112122122212212122222111122121211111111111111111111111111111", "positions_angstrom": [[1.213, 7.33, 11.683], [4.403, 1.789, 12.315], [5.775, 4.204, 5.264], [0.482, 7.724, 5.907], [7.397, 4.171, 7.273], [2.89, 3.752, 9.674], [5.818, 0.925, 9.683], [5.61, 9.931, 19.026], [5.465, 5.025, 13.301], [7.151, 4.893, 5.827], [1.87, 5.605, 8.142], [2.647, 4.184, 8.153], [4.549, 8.046, 6.165], [10.038, 4.964, 7.138], [6.603, 2.308, 9.255], [4.228, 9.984, 14.846], [5.854, 7.126, 9.593], [0.224, 9.252, 5.362], [7.371, 7.764, 9.55], [6.677, 8.81, 7.278], [5.479, 1.313, 11.214], [1.114, 0.074, 5.815], [10.056, 5.0, 5.507], [2.691, 8.866, 8.068], [0.391, 0.531, 7.183], [1.309, 4.519, 11.607], [2.843, 4.303, 11.197], [0.072, 7.45, 7.482], [1.223, 1.496, 5.034], [10.244, 5.741, 9.675], [0.941, 1.293, 11.426], [8.544, 4.627, 5.003], [3.576, 9.399, 9.353], [0.797, 4.043, 5.027], [3.288, 0.646, 12.541], [3.434, 2.932, 5.318], [6.919, 10.274, 9.525], [5.918, 7.465, 6.796], [4.088, 4.281, 7.417], [10.306, 6.548, 5.025], [5.321, 1.916, 13.62], [8.363, 1.619, 7.368], [0.286, 5.98, 8.163], [9.81, 3.33, 10.597], [2.669, 10.062, 5.868], [9.558, 5.527, 13.839], [9.507, 0.617, 7.991], [7.537, 9.067, 8.623], [5.611, 6.534, 8.088], [2.092, 7.518, 5.855], [8.942, 9.605, 8.095], [4.738, 3.371, 6.221], [8.85, 1.338, 12.023], [9.777, 1.034, 9.509], [7.131, 2.637, 7.758], [1.788, 3.089, 7.28], [9.401, 5.339, 12.229], [5.706, 2.26, 6.991], [6.842, 6.506, 5.859], [0.144, 4.392, 14.383], [4.424, 0.295, 9.059], [9.966, 1.764, 10.908], [5.038, 6.092, 12.152], [5.923, 6.042, 10.77], [5.208, 7.595, 12.719], [4.67, 8.266, 9.803], [6.151, 2.435, 16.138], [2.474, 9.748, 10.505], [1.957, 10.596, 11.776], [10.325, 4.811, 11.013], [1.808, 2.898, 5.643], [3.081, 8.616, 6.503], [2.25, 5.815, 20.055], [2.096, 9.477, 23.726], [0.501, 5.784, 18.29], [5.596, 9.475, 23.722], [0.204, 8.834, 18.082], [0.194, 7.324, 19.578], [8.951, 5.982, 19.928], [3.847, 3.078, 23.289], [1.843, 8.737, 15.373], [3.186, 7.132, 16.038], [7.46, 4.046, 18.583], [3.129, 8.304, 17.756], [3.849, 4.547, 21.898], [7.349, 4.546, 21.907], [5.708, 8.762, 14.198], [2.105, 7.034, 23.671], [3.905, 3.395, 18.061], [0.346, 4.55, 21.91], [7.346, 3.073, 23.293], [3.637, 3.598, 14.935], [5.301, 8.547, 19.847], [9.096, 7.033, 23.678], [3.642, 7.278, 19.571], [9.308, 4.672, 18.033], [5.935, 0.653, 20.067], [8.977, 3.458, 16.483], [7.385, 8.241, 15.227], [2.1, 4.226, 23.718], [7.351, 1.821, 21.707], [3.908, 1.981, 19.522], [3.855, 7.075, 21.712], [0.339, 1.824, 21.712], [8.856, 0.639, 20.162], [5.599, 5.664, 22.195], [0.344, 9.796, 21.913], [7.35, 7.074, 21.716], [1.962, 8.417, 19.962], [3.845, 9.795, 21.906], [9.095, 4.224, 23.726], [9.064, 10.07, 18.53], [1.958, 9.874, 18.423], [3.848, 8.326, 23.299], [2.239, 4.661, 18.213], [0.346, 8.329, 23.306], [9.097, 5.665, 22.202], [3.862, 5.959, 18.002], [5.598, 1.781, 23.658], [7.347, 8.326, 23.303], [3.846, 1.82, 21.707], [8.756, 6.325, 17.017], [7.349, 9.793, 21.908], [5.598, 7.031, 23.672], [7.536, 2.3, 19.68], [0.345, 3.077, 23.296], [9.606, 3.104, 19.556], [5.598, 0.409, 22.189], [0.349, 7.076, 21.721], [9.095, 9.477, 23.73], [2.095, 0.413, 22.195], [5.594, 4.223, 23.719], [7.205, 7.388, 19.61], [2.189, 0.669, 20.074], [1.96, 3.077, 19.627], [5.099, 7.328, 15.604], [2.095, 1.785, 23.663], [9.095, 0.413, 22.196], [5.549, 4.696, 18.35], [2.1, 5.666, 22.196], [8.345, 1.012, 15.063], [9.093, 1.782, 23.67], [2.804, 6.823, 14.017], [5.562, 5.922, 20.078], [7.199, 6.557, 15.989], [4.25, 10.656, 18.457], [5.487, 3.703, 14.709], [1.628, 3.588, 15.271], [1.39, 9.75, 13.06], [5.945, 4.926, 16.18], [7.856, 2.168, 16.327], [2.331, 0.457, 16.727], [3.589, 3.13, 12.017], [10.272, 6.956, 14.135], [8.955, 8.475, 19.791], [6.514, 6.62, 17.924], [7.313, 3.167, 13.849], [2.243, 5.35, 16.198], [2.454, 10.49, 14.982], [0.535, 2.038, 19.795], [8.106, 5.613, 14.55], [7.008, 9.379, 18.359], [6.693, 10.209, 13.239], [1.32, 7.725, 13.354], [1.126, 3.297, 17.014], [7.521, 1.379, 13.38], [7.914, 1.288, 17.886], [3.592, 5.675, 11.541], [5.599, 3.091, 19.809], [0.273, 0.816, 18.525], [1.658, 1.812, 14.603]]}, "run_times": ["melt and quench of 2 cells with the learned potential PET-MAD, 64 runs (171 atoms): 3,231 to 6,951 s each on 4 vCPUs (AMD EPYC).", "r²SCAN relaxation, 127 runs (171 atoms): 97 to 907 s each on 16 vCPUs (AMD EPYC, Intel Xeon).", "HSE06 single point, 4 runs (171 atoms): 388 to 1,281 s each on 16 vCPUs (AMD EPYC, Intel Xeon)."]}